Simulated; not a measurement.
{"material": "amorphous SiO₂/largely crystalline HfO₂ with an oxide layer of 75% Tm and 25% Po", "family": "dipole layers between amorphous silica and largely crystalline hafnia", "design": {"dopant": "Po", "codopant": "Tm", "share": 75}, "added_cations_1e14_per_cm2": {"Po": 1.81, "Tm": 5.44}, "method": "Learned potentials made this structure. NEP89 quenched the two films, and PET-MAD relaxed them, and then, with every mass set to 25 u, melted the middle of the stack at 5000 K, held it at 3200 K for 4.5 ps, cooled it to 1400 K in 9 ps and then to 100 K, and relaxed it. r²SCAN in our DFT code at 500 eV (PAW, Γ point, dipole correction) then relaxed it for up to 12 steps, towards 0.12 eV/Å. Atoms tagged 0 stayed where the potentials put them, and those tagged 2 moved as one body. The undoped stacks' and crystalline oxides' values were calculated beforehand in our DFT code, with the same PAW files. A threshold shift is the vacuum step of a blank, which is the same stack with a layer of HfO₂, less this stack's. The learned potential is poor for open 4f shells, so it melted Lu in place of Tm, and only the DFT relaxation tells the two apart. There Tm is trivalent, with its 4f electrons held in the core, so their levels are left out of the gap.", "check_against_measurements": "This method missed its check: for six elements, differences between mean shifts were 0.32 V off, where 0.25 was allowed and predicting no change gives 0.44. That supports a large change's direction, and not its size. The other quantities are unchecked. No measured shift was compared for Po. No measured shift was compared for Tm.", "limits": "There is no silicon channel, gate metal or fixed charge, and the layer was put at the interface by hand. The potentials have no explicit long-range electrostatics. PET-MAD's energies favour large dipoles more than r²SCAN's do, so it probably exaggerates differences between layers. The slab's free faces can set its gap. The melt's height is fixed by an assumed volume for each oxide, which the added thickness mostly repeats.", "note": "This is one small glass. Its step scatters from glass to glass by 0.6 to 1.2 V, depending on the layer, so only the mean of many is a prediction. A state's shares are as our DFT code divides it among the atoms, and another division would give other shares.", "caution": "Some of these results are doubtful; see the notes after them.", "zero_of_the_shifts": "The blank only adds HfO₂ to HfO₂, which should shift nothing, yet its vacuum step lies 0.26 ± 0.05 V from that of the stack with no layer, for an unknown cause. So the zero of these shifts is unsure by about that much, and those from the blank were mostly more negative than the measured ones.", "threshold_shift_of_all_cells_V": {"mean": -0.529, "standard_error": 0.073, "cells": 125, "mean_from_the_stack_with_no_layer": -0.262}, "r2SCAN": {"vacuum_step_hafnia_less_silica_eV": -0.472, "slab_gap_eV": 3.006, "highest_filled_state_shares": {"O": 0.95, "Si": 0.0, "Hf": 0.04, "Po": 0.0, "Tm": 0.01}, "lowest_empty_state_shares": {"O": 0.46, "Si": 0.02, "Hf": 0.08, "Po": 0.43, "Tm": 0.01}, "threshold_shift_V": -1.382, "largest_force_left_eV_per_angstrom": 0.066, "dopants": {"Po": {"effective_coordination_number": 4.24, "oxygen_bond_angstrom": 2.137, "share_of_its_oxygens_on_Si": 0.2, "share_of_its_oxygens_on_Hf": 0.8}, "Tm": {"effective_coordination_number": 5.28, "oxygen_bond_angstrom": 2.225, "share_of_its_oxygens_on_Si": 0.45, "share_of_its_oxygens_on_Hf": 0.66}}, "Si_O_Si_bridges": 40, "oxygens_on_one_Si": 16, "O_O_bonds": 0}, "structure_from_the_learned_potentials": {"cell_angstrom": [10.5, 10.5, 29.0], "elements": "O O O O O O O O O O Si O O Si O Si O Si Si Si O O Si O Si Si O O O O O O O O O Si Si Si Si O O O O Si Si Si Si O O O O O O Si O Si Si Si O Si Si O O O Si O O O O O O O Hf O O Hf O O O Hf Hf O Hf O Hf Hf Hf Hf O Hf O O Hf O O O Hf Hf Hf O O O O O O O O O O O O Hf Hf O Hf Hf O O O Hf O O Hf O O O O O Hf O O O O O O Hf O O Hf O O O O Hf Po O Tm O Tm Tm Po O O Tm O O O O Tm Tm O O O O O", "tags": "000000101001100110010111001110000001011111110011010100101011101010111111111211222211112211212122112222211112221211221211111121212122122122112222111111111111111111111", "positions_angstrom": [[5.554, 1.892, 6.111], [6.562, 4.452, 5.603], [10.26, 9.547, 7.549], [0.335, 1.472, 8.667], [4.855, 10.169, 7.476], [3.696, 0.195, 5.135], [10.264, 3.14, 14.315], [0.95, 10.071, 5.222], [9.84, 7.801, 12.519], [6.982, 8.707, 7.577], [5.445, 3.518, 6.406], [1.197, 8.233, 15.041], [4.053, 0.48, 11.521], [2.313, 3.588, 6.039], [0.058, 5.784, 7.814], [3.555, 7.249, 9.544], [2.558, 5.192, 12.428], [0.138, 5.9, 6.2], [1.889, 1.726, 8.271], [0.333, 9.616, 15.155], [4.656, 7.613, 8.381], [1.999, 7.103, 9.054], [0.195, 3.846, 15.831], [7.92, 3.645, 9.562], [2.177, 0.62, 5.595], [10.296, 10.442, 8.877], [10.083, 5.022, 12.606], [1.613, 1.475, 11.978], [6.532, 3.8, 11.72], [8.821, 9.131, 5.518], [3.919, 3.954, 5.948], [5.776, 3.847, 7.995], [0.394, 7.495, 5.85], [2.238, 0.575, 7.204], [6.264, 9.827, 5.335], [3.923, 9.384, 11.933], [7.304, 8.705, 5.963], [2.969, 1.592, 11.082], [0.79, 6.005, 9.246], [7.914, 6.209, 11.919], [0.658, 9.748, 10.026], [6.374, 5.7, 9.971], [3.731, 8.426, 10.627], [2.873, 4.743, 10.895], [7.601, 5.665, 6.046], [6.919, 4.729, 8.799], [9.125, 3.849, 13.301], [5.288, 4.864, 15.584], [7.612, 5.646, 7.668], [3.863, 5.763, 10.156], [9.173, 5.46, 5.599], [7.844, 9.605, 11.804], [2.057, 3.175, 7.587], [10.387, 9.056, 6.006], [7.024, 1.383, 10.729], [5.102, 0.3, 5.992], [6.514, 5.432, 11.578], [5.566, 8.991, 8.341], [1.511, 4.697, 9.982], [7.449, 10.333, 10.404], [7.609, 2.848, 10.966], [7.103, 7.134, 5.508], [5.38, 5.871, 12.609], [1.957, 2.213, 5.173], [9.531, 6.39, 11.82], [1.336, 4.87, 5.689], [6.136, 9.576, 9.766], [4.947, 8.962, 13.077], [3.374, 3.207, 11.269], [10.139, 6.425, 10.314], [2.869, 1.499, 9.494], [2.472, 9.246, 12.72], [4.65, 4.313, 17.51], [3.103, 3.245, 14.424], [8.323, 7.129, 20.285], [1.339, 7.309, 22.332], [4.506, 2.45, 16.82], [3.867, 3.986, 19.296], [8.338, 5.944, 23.808], [10.089, 4.644, 23.437], [4.841, 2.06, 22.336], [4.841, 5.941, 23.805], [10.177, 6.464, 19.384], [8.309, 1.725, 20.19], [4.166, 5.15, 14.002], [2.754, 1.665, 16.075], [6.587, 9.893, 23.434], [6.591, 4.648, 23.435], [9.864, 9.944, 13.875], [6.472, 0.729, 19.66], [6.587, 8.421, 22.043], [8.826, 4.607, 19.718], [1.338, 2.059, 22.337], [1.42, 7.102, 20.247], [1.337, 8.749, 23.858], [8.337, 0.691, 23.812], [1.941, 6.693, 16.277], [7.207, 5.619, 19.734], [10.087, 9.895, 23.436], [3.09, 3.17, 22.051], [10.089, 3.171, 22.049], [8.336, 8.75, 23.855], [4.842, 3.501, 23.862], [3.334, 5.946, 17.683], [1.432, 2.129, 20.245], [0.972, 4.782, 19.218], [8.389, 6.562, 17.881], [4.835, 0.691, 23.807], [10.089, 8.42, 22.045], [3.089, 8.422, 22.045], [2.55, 0.721, 17.782], [8.338, 7.309, 22.33], [2.786, 5.541, 19.759], [6.743, 0.624, 17.548], [4.838, 7.309, 22.331], [3.09, 4.644, 23.438], [9.917, 8.61, 18.988], [1.339, 5.94, 23.806], [10.173, 0.883, 18.462], [4.529, 8.185, 18.414], [6.461, 4.689, 18.091], [4.66, 6.875, 19.97], [8.116, 8.858, 13.647], [7.17, 10.032, 14.925], [8.34, 3.502, 23.862], [9.371, 4.165, 16.701], [10.086, 5.892, 21.85], [4.836, 1.776, 20.253], [8.339, 2.058, 22.337], [7.754, 9.708, 19.54], [1.338, 3.498, 23.865], [3.081, 0.643, 21.851], [4.719, 9.918, 19.335], [3.089, 5.894, 21.851], [10.084, 0.642, 21.852], [2.942, 0.838, 19.752], [4.838, 8.749, 23.858], [6.586, 0.643, 21.851], [9.689, 10.343, 19.979], [1.514, 9.932, 19.906], [1.336, 0.69, 23.81], [6.59, 5.893, 21.848], [6.591, 3.171, 22.048], [3.087, 9.896, 23.436], [7.72, 5.574, 16.104], [3.019, 8.478, 17.024], [10.226, 2.968, 19.175], [3.448, 6.77, 14.77], [0.564, 9.632, 12.031], [1.125, 9.404, 17.913], [6.163, 1.181, 15.72], [6.12, 8.021, 17.416], [1.138, 2.808, 16.608], [1.578, 3.371, 13.061], [0.623, 7.008, 17.618], [8.858, 2.809, 12.06], [4.35, 0.311, 15.404], [7.917, 4.33, 14.186], [3.426, 8.953, 14.685], [8.138, 8.777, 17.591], [8.725, 10.479, 9.407], [9.894, 9.56, 16.439], [8.135, 7.348, 15.007], [1.59, 0.185, 15.188], [1.064, 5.112, 15.341]]}, "structure_after_r2SCAN": {"cell_angstrom": [10.5, 10.5, 29.0], "elements": "O O O O O O O O O O Si O O Si O Si O Si Si Si O O Si O Si Si O O O O O O O O O Si Si Si Si O O O O Si Si Si Si O O O O O O Si O Si Si Si O Si Si O O O Si O O O O O O O Hf O O Hf O O O Hf Hf O Hf O Hf Hf Hf Hf O Hf O O Hf O O O Hf Hf Hf O O O O O O O O O O O O Hf Hf O Hf Hf O O O Hf O O Hf O O O O O Hf O O O O O O Hf O O Hf O O O O Hf Po O Tm O Tm Tm Po O O Tm O O O O Tm Tm O O O O O", "tags": "000000101001100110010111001110000001011111110011010100101011101010111111111211222211112211212122112222211112221211221211111121212122122122112222111111111111111111111", "positions_angstrom": [[5.554, 1.892, 6.111], [6.562, 4.452, 5.603], [10.26, 9.547, 7.549], [0.335, 1.472, 8.667], [4.855, 10.169, 7.476], [3.696, 0.195, 5.135], [10.212, 3.366, 14.361], [0.95, 10.071, 5.222], [9.783, 7.913, 12.518], [6.982, 8.707, 7.577], [5.445, 3.518, 6.406], [1.151, 8.663, 14.933], [4.104, 0.554, 11.485], [2.313, 3.588, 6.039], [0.058, 5.784, 7.814], [3.552, 7.279, 9.545], [2.479, 5.282, 12.346], [0.138, 5.9, 6.2], [1.889, 1.726, 8.271], [0.266, 10.041, 15.046], [4.656, 7.613, 8.381], [1.985, 7.16, 9.069], [0.117, 4.169, 15.832], [7.937, 3.697, 9.59], [2.177, 0.62, 5.595], [10.296, 10.442, 8.877], [10.042, 5.145, 12.573], [1.621, 1.516, 11.938], [6.49, 3.87, 11.724], [8.821, 9.131, 5.518], [3.919, 3.954, 5.948], [5.776, 3.847, 7.995], [0.394, 7.495, 5.85], [2.238, 0.575, 7.204], [6.264, 9.827, 5.335], [3.998, 9.456, 11.908], [7.304, 8.705, 5.963], [2.984, 1.636, 11.06], [0.765, 6.065, 9.246], [7.869, 6.282, 11.855], [0.66, 9.756, 10.026], [6.339, 5.719, 9.933], [3.794, 8.435, 10.643], [2.836, 4.788, 10.842], [7.601, 5.665, 6.046], [6.919, 4.729, 8.799], [9.059, 4.033, 13.331], [5.224, 5.204, 15.497], [7.612, 5.646, 7.668], [3.845, 5.772, 10.096], [9.173, 5.46, 5.599], [7.792, 9.686, 11.76], [2.057, 3.175, 7.587], [10.387, 9.056, 6.006], [7.042, 1.459, 10.723], [5.102, 0.3, 5.992], [6.468, 5.505, 11.547], [5.566, 8.991, 8.341], [1.463, 4.736, 9.953], [7.436, 10.408, 10.364], [7.598, 2.928, 11.001], [7.103, 7.134, 5.508], [5.303, 5.98, 12.528], [1.957, 2.213, 5.173], [9.479, 6.516, 11.798], [1.336, 4.87, 5.689], [6.128, 9.637, 9.739], [5.028, 9.114, 13.082], [3.333, 3.263, 11.233], [10.121, 6.532, 10.299], [2.886, 1.504, 9.476], [2.546, 9.352, 12.673], [4.503, 4.706, 17.439], [2.988, 3.537, 14.389], [8.171, 7.552, 20.176], [1.204, 7.753, 22.224], [4.411, 2.834, 16.764], [3.764, 4.427, 19.231], [8.203, 6.387, 23.7], [9.954, 5.088, 23.329], [4.706, 2.504, 22.227], [4.706, 6.384, 23.696], [10.025, 6.891, 19.284], [8.186, 2.142, 20.075], [4.033, 5.41, 13.942], [2.675, 2.017, 16.028], [6.452, 10.336, 23.326], [6.456, 5.091, 23.327], [9.781, 10.225, 13.747], [6.336, 1.137, 19.568], [6.452, 8.864, 21.934], [8.658, 5.028, 19.619], [1.203, 2.502, 22.228], [1.291, 7.538, 20.12], [1.202, 9.193, 23.749], [8.201, 1.135, 23.703], [1.788, 7.062, 16.168], [7.052, 6.05, 19.666], [9.951, 10.338, 23.327], [2.954, 3.613, 21.942], [9.954, 3.614, 21.941], [8.2, 9.193, 23.746], [4.707, 3.944, 23.753], [3.173, 6.318, 17.568], [1.306, 2.567, 20.12], [0.823, 5.208, 19.124], [8.258, 6.971, 17.764], [4.7, 1.134, 23.699], [9.954, 8.864, 21.937], [2.953, 8.865, 21.937], [2.446, 1.034, 17.688], [8.203, 7.752, 22.222], [2.629, 5.96, 19.663], [6.638, 1.048, 17.44], [4.702, 7.752, 22.222], [2.955, 5.088, 23.329], [9.76, 9.022, 18.883], [1.204, 6.383, 23.697], [10.051, 1.264, 18.353], [4.418, 8.601, 18.313], [6.319, 5.132, 17.984], [4.561, 7.281, 19.847], [8.003, 9.148, 13.657], [7.122, 10.408, 14.914], [8.204, 3.945, 23.753], [9.292, 4.459, 16.714], [9.951, 6.335, 21.741], [4.701, 2.2, 20.136], [8.204, 2.501, 22.229], [7.606, 10.116, 19.426], [1.203, 3.942, 23.756], [2.946, 1.086, 21.742], [4.603, 10.326, 19.233], [2.954, 6.337, 21.742], [9.949, 1.086, 21.744], [2.797, 1.262, 19.668], [4.703, 9.192, 23.75], [6.451, 1.086, 21.742], [9.541, 10.77, 19.884], [1.368, 10.36, 19.842], [1.2, 1.133, 23.701], [6.455, 6.336, 21.739], [6.456, 3.615, 21.94], [2.952, 10.339, 23.327], [7.59, 5.885, 16.095], [2.923, 8.852, 16.909], [10.076, 3.387, 19.025], [3.318, 7.046, 14.677], [0.588, 9.665, 12.046], [1.01, 9.764, 17.858], [6.077, 1.554, 15.621], [5.984, 8.424, 17.283], [1.117, 3.211, 16.644], [1.476, 3.446, 12.978], [0.504, 7.434, 17.519], [8.815, 2.929, 12.128], [4.284, 0.678, 15.304], [7.858, 4.556, 14.192], [3.437, 9.242, 14.674], [8.015, 9.2, 17.472], [8.722, 10.518, 9.383], [9.836, 9.963, 16.332], [7.985, 7.646, 14.978], [1.478, 0.654, 15.008], [0.895, 5.475, 15.304]]}, "notes_on_the_results": {"known_limit": "Where our DFT code holds a lanthanide's 4f shell in the core, it uses pslibrary's PAW files with an added f projector. That projector was set by agreement with VASP, so a repeat in VASP isn't wholly independent. "}, "run_times": ["melt and quench of 2 cells with the learned potential PET-MAD, 64 runs (165 atoms): 2,279 to 7,648 s each on 4 vCPUs (AMD EPYC, Intel Xeon).", "r²SCAN relaxation in our DFT code, 127 runs (165 atoms): 363 to 1,879 s each on 16 vCPUs (AMD EPYC, Intel Xeon).", "HSE06 single point in our DFT code, 4 runs (165 atoms): 775 to 1,304 s each on 16 vCPUs (AMD EPYC, Intel Xeon)."]}